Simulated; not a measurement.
{"material": "amorphous SiO₂/largely crystalline HfO₂ with an oxide layer of Ho, at 3.6×10¹⁴ cations/cm²", "family": "thinner and thicker dipole layers between amorphous silica and largely crystalline hafnia", "design": {"dopant": "Ho", "codopant": null, "share": 50, "cations": 4}, "added_cations_1e14_per_cm2": {"Ho": 3.63}, "method": "Learned potentials made this structure. NEP89 quenched the two films, and PET-MAD relaxed them, and then, with every mass set to 25 u, melted the middle of the stack at 5000 K, held it at 3200 K for 4.5 ps, cooled it to 1400 K in 9 ps and then to 100 K, and relaxed it. r²SCAN in our DFT code at 500 eV (PAW, Γ point, dipole correction) then relaxed it for up to 12 steps, towards 0.12 eV/Å. Atoms tagged 0 stayed where the potentials put them, and those tagged 2 moved as one body. The undoped stacks' and crystalline oxides' values were calculated beforehand in our DFT code, with the same PAW files. A threshold shift is the vacuum step of a blank, which is the same stack with a layer of HfO₂, less this stack's. The learned potential is poor for open 4f shells, so it melted Y in place of Ho, and only the DFT relaxation tells the two apart. There Ho is trivalent, with its 4f electrons held in the core, so their levels are left out of the gap. The blank's layer has as many cations as this one. What HSE06 adds to the blank is taken from a blank with eight. No cell was tested for whether bonds still join the silica to the hafnia.", "check_against_measurements": "At this dose the method failed its check. With La, Al and Y, mean shifts from the blank were 0.165 V off, where predicting no shift gives 0.166, though the three came out in the measured order. From the stack with no layer, which wasn't the check's zero, they were 0.05 V off. The measured values were interpolated or scaled from other doses, and the other elements and quantities are unchecked at this one. No measured shift was compared for Ho.", "limits": "There is no silicon channel, gate metal or fixed charge, and the layer was put at the interface by hand. The potentials have no explicit long-range electrostatics. PET-MAD's energies favour large dipoles more than r²SCAN's do, so it probably exaggerates differences between layers. The slab's free faces can set its gap. The melt's height is fixed by an assumed volume for each oxide, which the added thickness mostly repeats.", "note": "This is one small glass. Its step scatters from glass to glass by 0.6 to 1.2 V, depending on the layer, so only the mean of many is a prediction. A state's shares are as our DFT code divides it among the atoms, and another division would give other shares.", "caution": "Some of these results are doubtful; see the notes after them.", "zero_of_the_shifts": "The blank only adds HfO₂ to HfO₂, which should shift nothing, yet its vacuum step lies 0.21 ± 0.05 V from that of the stack with no layer, for an unknown cause. So the zero of these shifts is unsure by about that much, and those from the blank were mostly more negative than the measured ones. This layer's mean shift is negative from the blank and positive from the stack with no layer, so the calculation doesn't show which way it moves a threshold.", "threshold_shift_of_all_cells_V": {"mean": -0.063, "standard_error": 0.062, "cells": 128, "mean_from_the_stack_with_no_layer": 0.15}, "r2SCAN": {"vacuum_step_hafnia_less_silica_eV": -3.081, "slab_gap_eV": 2.767, "highest_filled_state_shares": {"Si": 0.02, "O": 0.95, "Hf": 0.0, "Ho": 0.03}, "lowest_empty_state_shares": {"Si": 0.0, "O": 0.39, "Hf": 0.61, "Ho": 0.0}, "threshold_shift_V": 2.014, "largest_force_left_eV_per_angstrom": 0.107, "dopants": {"Ho": {"effective_coordination_number": 4.48, "oxygen_bond_angstrom": 2.18, "share_of_its_oxygens_on_Si": 0.56, "share_of_its_oxygens_on_Hf": 0.5}}, "Si_O_Si_bridges": 42, "oxygens_on_one_Si": 12, "O_O_bonds": 0}, "structure_from_the_learned_potentials": {"cell_angstrom": [10.5, 10.5, 28.0], "elements": "Si Si Si O O Si O Si O O O O O Si O Si O Si O O O Si O O Si O O O O O Si Si Si O Si Si O Si O O O O Si O Si O O O O O Si Si O O O Si Si O O O Si O O Si O O O O O O O O Hf O O O Hf O O O O O O O O O O O Hf Hf O O O O Hf O Hf Hf Hf Hf Hf O O O O Hf O Hf O Hf Hf O O O O Hf O O Hf O Hf Hf Hf O O Hf Hf O Hf Hf O O O O Hf O O O O O O O O O O O O O Ho O Ho Ho O Ho", "tags": "1000001001111010101000100000111111001100000110100011111111101111011010001222122122122221111112211121212112121222112111222112211122122121112212211111111111", "positions_angstrom": [[4.525, 6.494, 11.949], [4.351, 6.326, 8.844], [2.448, 8.462, 7.995], [2.838, 4.144, 6.155], [7.627, 9.33, 5.297], [5.653, 1.527, 7.745], [5.053, 0.871, 9.096], [7.677, 0.293, 5.992], [6.146, 0.677, 6.425], [6.937, 3.903, 10.586], [8.691, 5.152, 12.15], [3.992, 6.276, 10.414], [5.517, 7.81, 11.935], [7.079, 5.138, 6.098], [9.577, 10.253, 11.654], [1.261, 4.443, 6.405], [1.744, 3.614, 10.281], [0.442, 7.311, 6.346], [4.13, 9.836, 10.995], [1.574, 8.473, 6.612], [0.241, 3.421, 5.604], [9.214, 2.897, 5.92], [9.222, 1.315, 9.682], [8.537, 1.519, 5.261], [8.112, 7.9, 5.928], [5.745, 7.101, 8.686], [7.882, 7.853, 7.548], [10.353, 6.924, 7.797], [9.559, 4.094, 9.921], [1.362, 9.101, 12.374], [0.288, 7.315, 9.362], [10.39, 8.877, 11.819], [8.248, 4.82, 10.662], [0.842, 5.986, 10.056], [7.291, 6.694, 8.538], [4.309, 4.074, 6.834], [6.594, 10.312, 11.747], [7.425, 0.75, 12.789], [3.362, 9.729, 8.343], [4.557, 2.524, 7.146], [8.149, 4.062, 5.536], [8.451, 0.153, 7.41], [8.473, 1.536, 8.278], [9.444, 8.25, 13.052], [3.722, 0.122, 9.633], [7.405, 5.312, 7.689], [1.446, 8.43, 9.238], [3.285, 7.091, 7.91], [7.002, 2.208, 8.348], [9.685, 7.836, 5.493], [5.265, 9.391, 12.067], [9.681, 1.284, 11.215], [8.021, 6.305, 9.906], [3.332, 5.243, 15.096], [8.442, 1.836, 12.159], [9.187, 9.267, 14.338], [2.118, 2.236, 11.01], [9.919, 8.024, 10.524], [3.41, 2.422, 11.927], [4.376, 4.826, 8.268], [2.515, 6.416, 14.265], [5.252, 5.217, 12.546], [2.628, 7.838, 15.146], [0.595, 4.47, 9.574], [0.984, 4.418, 8.025], [2.461, 1.08, 9.903], [4.848, 9.7, 13.641], [9.368, 2.627, 7.518], [7.902, 10.265, 14.013], [7.318, 6.586, 5.363], [1.026, 5.926, 5.767], [5.529, 4.662, 5.908], [0.982, 9.916, 18.516], [3.661, 6.403, 20.916], [6.148, 1.157, 22.676], [3.661, 9.903, 20.918], [6.19, 2.784, 18.597], [6.19, 6.404, 20.719], [0.943, 6.399, 20.74], [5.057, 2.804, 16.913], [6.147, 4.655, 22.673], [3.348, 1.15, 22.736], [5.17, 6.372, 16.923], [8.588, 8.151, 22.739], [0.902, 4.65, 22.696], [6.148, 8.16, 22.669], [8.917, 2.896, 20.924], [3.245, 6.815, 12.875], [6.204, 10.02, 18.481], [1.105, 6.486, 18.677], [2.132, 8.254, 18.671], [0.082, 4.608, 19.017], [1.007, 5.999, 14.042], [6.19, 9.91, 20.715], [2.199, 6.4, 22.319], [4.85, 9.959, 16.91], [9.246, 4.593, 17.059], [5.568, 0.44, 15.068], [10.035, 1.148, 21.219], [8.796, 1.237, 17.481], [7.44, 9.902, 22.304], [10.188, 8.087, 19.097], [0.944, 9.902, 20.738], [10.495, 10.091, 14.681], [2.569, 3.12, 17.377], [2.199, 2.899, 22.319], [8.719, 4.772, 15.298], [10.032, 4.648, 21.222], [4.998, 8.203, 19.049], [7.44, 6.401, 22.306], [2.199, 9.901, 22.32], [8.917, 9.899, 20.922], [8.043, 6.03, 17.927], [2.177, 1.072, 18.864], [6.192, 2.9, 20.716], [1.015, 2.759, 18.62], [2.756, 5.818, 17.881], [10.256, 2.702, 17.023], [7.44, 2.898, 22.305], [3.348, 8.15, 22.735], [4.779, 4.653, 21.2], [3.965, 4.641, 16.818], [6.23, 6.558, 18.577], [0.945, 2.895, 20.737], [3.663, 2.902, 20.92], [9.049, 7.907, 17.347], [3.481, 1.219, 17.276], [6.29, 1.678, 13.562], [4.778, 8.154, 21.198], [4.78, 1.153, 21.199], [9.751, 9.892, 17.335], [0.904, 8.152, 22.696], [8.586, 4.648, 22.737], [2.16, 10.131, 16.805], [10.033, 8.151, 21.221], [7.855, 3.202, 17.656], [10.186, 1.186, 19.097], [10.449, 6.41, 17.026], [0.904, 1.152, 22.696], [8.59, 1.147, 22.738], [7.476, 1.055, 18.998], [8.918, 6.4, 20.927], [3.346, 4.652, 22.734], [4.874, 1.156, 18.972], [5.308, 4.639, 18.969], [3.728, 1.096, 15.215], [7.348, 8.404, 18.248], [0.645, 1.81, 11.654], [3.597, 8.069, 17.115], [7.105, 0.476, 16.566], [5.455, 3.262, 11.963], [9.434, 6.087, 13.805], [8.695, 8.112, 15.383], [2.103, 9.841, 14.301]]}, "structure_after_r2SCAN": {"cell_angstrom": [10.5, 10.5, 28.0], "elements": "Si Si Si O O Si O Si O O O O O Si O Si O Si O O O Si O O Si O O O O O Si Si Si O Si Si O Si O O O O Si O Si O O O O O Si Si O O O Si Si O O O Si O O Si O O O O O O O O Hf O O O Hf O O O O O O O O O O O Hf Hf O O O O Hf O Hf Hf Hf Hf Hf O O O O Hf O Hf O Hf Hf O O O O Hf O O Hf O Hf Hf Hf O O Hf Hf O Hf Hf O O O O Hf O O O O O O O O O O O O O Ho O Ho Ho O Ho", "tags": "1000001001111010101000100000111111001100000110100011111111101111011010001222122122122221111112211121212112121222112111222112211122122121112212211111111111", "positions_angstrom": [[4.323, 6.474, 11.98], [4.351, 6.326, 8.844], [2.448, 8.462, 7.995], [2.838, 4.144, 6.155], [7.627, 9.33, 5.297], [5.653, 1.527, 7.745], [5.003, 0.915, 9.111], [7.677, 0.293, 5.992], [6.146, 0.677, 6.425], [6.792, 3.919, 10.525], [8.58, 5.018, 12.116], [3.946, 6.271, 10.407], [5.233, 7.844, 12.094], [7.079, 5.138, 6.098], [9.378, 10.239, 11.706], [1.261, 4.443, 6.405], [1.577, 3.612, 10.344], [0.442, 7.311, 6.346], [3.955, 9.867, 10.974], [1.574, 8.473, 6.612], [0.241, 3.421, 5.604], [9.214, 2.897, 5.92], [9.157, 1.314, 9.717], [8.537, 1.519, 5.261], [8.112, 7.9, 5.928], [5.745, 7.101, 8.686], [7.882, 7.853, 7.548], [10.353, 6.924, 7.797], [9.445, 4.087, 9.839], [1.096, 8.974, 12.358], [0.258, 7.331, 9.346], [10.125, 8.823, 11.78], [8.143, 4.781, 10.602], [0.712, 5.988, 10.083], [7.291, 6.694, 8.538], [4.309, 4.074, 6.834], [6.367, 10.32, 11.85], [7.185, 0.795, 12.866], [3.362, 9.729, 8.343], [4.557, 2.524, 7.146], [8.149, 4.062, 5.536], [8.451, 0.153, 7.41], [8.473, 1.536, 8.278], [9.101, 8.178, 12.956], [3.644, 0.181, 9.602], [7.405, 5.312, 7.689], [1.459, 8.398, 9.254], [3.285, 7.091, 7.91], [7.002, 2.208, 8.348], [9.685, 7.836, 5.493], [5.01, 9.434, 12.11], [9.526, 1.267, 11.27], [7.961, 6.299, 9.932], [2.811, 5.124, 15.026], [8.246, 1.822, 12.191], [8.855, 9.174, 14.268], [1.986, 2.222, 11.014], [9.786, 8.092, 10.39], [3.301, 2.412, 11.911], [4.376, 4.826, 8.268], [2.12, 6.356, 14.159], [5.097, 5.22, 12.586], [2.268, 7.762, 15.055], [0.493, 4.478, 9.551], [0.984, 4.418, 8.025], [2.364, 1.125, 9.853], [4.475, 9.819, 13.637], [9.368, 2.627, 7.518], [7.716, 10.334, 14.061], [7.318, 6.586, 5.363], [1.026, 5.926, 5.767], [5.529, 4.662, 5.908], [0.272, 9.842, 18.457], [2.903, 6.342, 20.859], [5.39, 1.096, 22.618], [2.903, 9.842, 20.861], [5.483, 2.718, 18.534], [5.432, 6.343, 20.661], [0.185, 6.338, 20.682], [4.399, 2.701, 16.816], [5.389, 4.594, 22.616], [2.591, 1.088, 22.679], [4.463, 6.337, 16.905], [7.83, 8.09, 22.682], [0.145, 4.589, 22.638], [5.39, 8.099, 22.611], [8.159, 2.835, 20.867], [2.947, 6.668, 12.808], [5.488, 9.965, 18.418], [0.383, 6.421, 18.612], [1.403, 8.178, 18.668], [-0.649, 4.548, 18.966], [0.591, 6.014, 13.948], [5.432, 9.849, 20.657], [1.442, 6.34, 22.262], [4.171, 9.946, 16.849], [8.542, 4.536, 16.985], [4.953, 0.642, 15.037], [9.277, 1.087, 21.162], [8.1, 1.194, 17.436], [6.683, 9.84, 22.246], [9.436, 8.02, 19.027], [0.187, 9.84, 20.681], [10.212, 9.853, 14.704], [1.903, 3.07, 17.386], [1.442, 2.838, 22.261], [8.118, 4.718, 15.207], [9.274, 4.587, 21.164], [4.283, 8.158, 19.002], [6.683, 6.34, 22.248], [1.442, 9.84, 22.262], [8.159, 9.838, 20.865], [7.326, 5.988, 17.82], [1.432, 1.01, 18.806], [5.434, 2.838, 20.659], [0.299, 2.706, 18.56], [2.025, 5.787, 17.77], [9.563, 2.639, 16.966], [6.682, 2.837, 22.248], [2.59, 8.089, 22.678], [4.021, 4.592, 21.142], [3.296, 4.584, 16.791], [5.533, 6.518, 18.514], [0.187, 2.834, 20.68], [2.905, 2.841, 20.863], [8.344, 7.853, 17.247], [2.766, 1.134, 17.23], [6.011, 1.729, 13.598], [4.02, 8.093, 21.14], [4.022, 1.092, 21.142], [9.055, 9.847, 17.268], [0.146, 8.091, 22.639], [7.829, 4.587, 22.68], [1.54, 9.994, 16.821], [9.276, 8.09, 21.164], [7.153, 3.156, 17.613], [9.451, 1.14, 19.054], [9.748, 6.352, 16.961], [0.146, 1.091, 22.639], [7.832, 1.086, 22.68], [6.752, 0.998, 18.95], [8.16, 6.339, 20.87], [2.589, 4.591, 22.677], [4.139, 1.106, 18.929], [4.581, 4.568, 18.896], [3.029, 1.066, 15.164], [6.609, 8.352, 18.102], [0.527, 1.739, 11.686], [2.906, 8.039, 17.117], [6.427, 0.457, 16.516], [5.324, 3.306, 11.896], [9.026, 6.039, 13.792], [8.219, 8.035, 15.263], [1.752, 9.747, 14.226]]}, "notes_on_the_results": {"known_limit": "Where our DFT code holds a lanthanide's 4f shell in the core, it uses pslibrary's PAW files with an added f projector. That projector was set by agreement with VASP, so a repeat in VASP isn't wholly independent. "}, "run_times": ["melt and quench of 2 cells with the learned potential PET-MAD, 64 runs (154 atoms): 1,901 to 5,498 s each on 4 vCPUs (AMD EPYC, Intel Xeon).", "r²SCAN relaxation in our DFT code, 128 runs (154 atoms): 103 to 530 s each on 16 vCPUs (AMD EPYC, Intel Xeon).", "HSE06 single point in our DFT code, 4 runs (154 atoms): 610 to 1,066 s each on 16 vCPUs (AMD EPYC, Intel Xeon)."]}